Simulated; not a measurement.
{"formula": "Cs2TlAgBr6", "space_group": "Fm-3m", "property": "a calculation that gave no result", "of": "the paramagnet's gap, local moments and mass enhancement, from its d electrons' repulsion", "method": {"name": "DFT+DMFT, starting from the crystal as relaxed in r²SCAN+rVV10", "program": "Quantum ESPRESSO 7.5", "settings": {"double_counting": "following", "kelvin": 600, "anion_u": true}, "in_general": "Dynamical mean-field theory solves open d shells' density–density repulsion by quantum Monte Carlo, without magnetic order, spin–orbit coupling or correlations between atoms. It starts from DFT, with a fixed U lowering anions' p levels. U is from linear response (±0.5 eV), and J 70% of the atom's. Gaps are mostly within 1 eV of measurement (Fe₂O₃'s is nearly doubled), γ within about threefold. Some Mott insulators stay metallic. Its bands are r²SCAN's, or PBEsol's if that loop fails, lets a d count run away or loses a high spin. In our tests its gaps on r²SCAN's and PBEsol's bands differed by up to about 0.8 eV, either way. On r²SCAN's its γ was lower in 9 of 10 metals, typically by 15%, and so further below measurement in 8. On r²SCAN's bands over a third of the high-spin oxides of Mn, Fe and Co didn't settle, and so got no values. On PBEsol's, the fluoride MnF₂'s gap is 2 to 4 eV too narrow. Quantum ESPRESSO gives the bands and U. TRIQS gives the orbitals and lattice sums, and w2dynamics the Monte Carlo, which TRIQS repeats. Our own scripts run the loop, fit the self-energy, and derive gaps, masses and γ."}, "notes": ["Its times may leave out other runs that it had begun."], "structure": {"cell": {"a": 11.046}, "sites": [["Cs", "8c", 0.25, 0.25, 0.25], ["Tl", "4a", 0, 0, 0], ["Ag", "4b", 0.5, 0.5, 0.5], ["Br", "24e", 0.2521, 0, 0]], "relaxed_in": "r²SCAN+rVV10", "starting_structure": "a calculated one from the Materials Project"}, "notes_on_the_results": {"notes": ["In PBEsol without spin, the d shell of Ag has under 0.15 states in the nearest 1.5 eV of the filled bands or of the empty ones. That is this method's cut-off, so it finds no open shell to correlate."]}, "run_times": {"this_calculation": ["Quantum ESPRESSO, PBEsol ground state with its orbital projections (10 atoms): 17 s on 16 vCPUs (AMD EPYC)."]}}